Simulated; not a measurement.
{"formula": "Y5ScN6", "space_group": "C2/m", "property": "effective masses", "method": {"name": "r²SCAN without spin–orbit coupling or phonons, as the bare bands' conductivity masses, averaged over each edge's carriers at 300 K", "program": "The DFT code and BoltzTraP2 26.3.1"}, "notes": ["A carrier's mass is the harmonic mean over directions.", "The distance to the next band is the least at one k-point, among the states within 0.1 eV of the edge.", "Coordinates of k are in the reciprocal axes of the conventional cell."], "caution": "Some of these results are doubtful; see the notes after them.", "values": {"electron_mass_mₑ": 0.23, "electron_masses_by_direction_mₑ": {"at 34° from the normal to the bc plane": 0.23, "along b": 0.23, "at 34° from c": 0.25}, "electron_density_of_states_mass_mₑ": 0.62, "effective_density_of_conduction_states_at_300_K_per_cm3": 1.2e+19, "conduction_bottom_at": "zone-boundary point k = (0, 1, 0)", "distance_to_the_next_conduction_band_eV": 1.42, "hole_mass_mₑ": 0.5, "hole_masses_by_direction_mₑ": {"at 30° from a": 0.48, "at 30° from the normal to the ab plane": 0.52, "along b": 0.52}, "hole_density_of_states_mass_mₑ": 1.1, "effective_density_of_valence_states_at_300_K_per_cm3": 3e+19, "valence_top_at": "Γ", "distance_to_the_next_valence_band_eV": 0.0}, "structure": {"cell": {"a": 5.923, "b": 10.26, "c": 5.92, "beta": 109.47}, "sites": [["Y", "2a", 0, 0, 0], ["Y", "4g", 0, 0.335, 0], ["Y", "4h", 0, 0.1669, 0.5], ["Sc", "2d", 0, 0.5, 0.5], ["N", "4i", 0.2568, 0, 0.7452], ["N", "8j", 0.2443, 0.3375, 0.7455]], "relaxed_in": "r²SCAN", "starting_structure": "a calculated one from the Alexandria database"}, "ground_state": {"method": "r²SCAN", "program": "dft", "energy_above_hull_meV_per_atom": 35, "magnetic_order": "none"}, "notes_on_the_results": {"notes": ["The gap of these bands, 0.54 eV, is well under HSE06's with spin–orbit coupling, 1.05, so a light band's mass is probably too light.", "The remaining notes are on the crystal's structure and ground state.", "At its size, the gap in r²SCAN is typically 20 to 40% too narrow, by our tests, and can be under half the real one."], "on_the_method": {"known_error": "These bands' gap is far from HSE06's, which our tests don't cover, and a light band's mass can then be off by a factor of two or more."}}, "run_times": {"this_property": ["r²SCAN single point with band energies, 5 runs (12 atoms, 135 k-points): from 7 s (bands at 94 k-points) to 22 s (bands at 259 k-points) on 16 vCPUs, summing to 62 s.", "BoltzTraP2, band interpolation and Boltzmann transport (12 atoms, 4 bands, 611 irreducible k-points): 5 s on 4 vCPUs (Intel Xeon).", "Together these used 17 vCPU-minutes."]}}